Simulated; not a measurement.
{"formula": "CsNO3", "space_group": "P3_1", "property": "band gap under pressure", "method": {"name": "r²SCAN, from cells of slightly less and more volume with the shape and atoms relaxed, at 0 K", "program": "dft", "known_error": "In our tests of r²SCAN on nine mostly stiff crystals without moments, the gap's dE/d ln V was on average 1.0 eV from the measured one and its dE/dP 7 meV per GPa, though a soft crystal's error per GPa can be many times that."}, "notes": ["The remaining notes are on the crystal's structure and ground state.", "The gap in r²SCAN is typically 20 to 30% too narrow, by our tests."], "caution": "Some of these results are doubtful; see the notes after them.", "structure": {"cell": {"a": 10.881, "c": 7.709}, "sites": [["Cs", "3a", 0.0988, 0.2208, 0], ["Cs", "3a", 0.1099, 0.5548, 0.3496], ["Cs", "3a", 0.4455, 0.2296, 0.3709], ["N", "3a", 0.0963, 0.8981, 0.1346], ["N", "3a", 0.1358, 0.5978, 0.8249], ["N", "3a", 0.4673, 0.2269, 0.9029], ["O", "3a", 0.0132, 0.2347, 0.4285], ["O", "3a", 0.0687, 0.8173, 0.2617], ["O", "3a", 0.0761, 0.4678, 0.7979], ["O", "3a", 0.1018, 0.6475, 0.9511], ["O", "3a", 0.1099, 0.1059, 0.3773], ["O", "3a", 0.2326, 0.6825, 0.7237], ["O", "3a", 0.4221, 0.3088, 0.9417], ["O", "3a", 0.4228, 0.1488, 0.7724], ["O", "3a", 0.5601, 0.2232, -0.0025]], "relaxed_in": "r²SCAN", "starting_structure": "a calculated one from the Materials Project"}, "values": {"gap_slope_with_pressure_meV_per_GPa": 16.7, "gap_slope_with_log_volume_eV": -0.35, "least_direct_gap_slope_with_log_volume_eV": -0.39, "hydrostatic_bulk_modulus_GPa": 20.7}, "measured": ["Measured: bulk modulus 19.2 GPa."], "ground_state": {"method": "r²SCAN", "program": "dft", "energy_above_hull_meV_per_atom": 0, "band_gap_eV": 3.99, "magnetic_order": "none"}, "notes_on_the_results": {"notes": ["With 2% less and more volume (steps of 0.02 in ln V), and the shape and atoms relaxed, the pressure changes by +0.44 and −0.39 GPa, which is a bulk modulus of 20.7 GPa. Each 1% of volume changes a by 0.33% and c by 0.34%.", "The r²SCAN gap changes by +7 meV when squeezed and by −7 meV when stretched, so dE/d ln V is −0.35 eV and dE/dP is 16.7 meV per GPa.", "The least direct gap changes by +8 meV when squeezed and by −8 meV when stretched, so its dE/d ln V is −0.39 eV and its dE/dP is 18.9 meV per GPa.", "A slope of under 1 eV in the volume is within the method's error, so even its sign is unsure."]}, "run_times": {"this_property": ["r²SCAN relaxation in a fixed cell, 5 runs (45 atoms, 48 k-points): from 38 s (3 steps) to 63 s (5 steps) on 16 vCPUs (AMD EPYC), summing to 4.1 min.", "r²SCAN single point with band energies, 3 runs (45 atoms, 12 k-points, bands at 26 k-points): 29 to 34 s each on 16 vCPUs (AMD EPYC), summing to 92 s.", "Together these used 91 vCPU-minutes."]}}